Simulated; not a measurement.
{"material": "amorphous Ta₆₈Hf₁₈Y₁₄ oxide", "nominal_atomic_percent": {"Hf": 5.5, "O": 69.42, "Ta": 20.8, "Y": 4.28}, "how_its_cells_were_made": "The learned potential PET-MAD-S 1.6 cooled 6 melts of about 100 atoms (starting temperature 4200 to 4500 K) at 93 to 99 K/ps, with its pressure corrected to DFT's, to 45% of their starting temperature, and then to 300 K in a few ps. VASP, in r²SCAN+rVV10 without spin, then relaxed each glass's atoms and volume at 0 K. Springs kept the hot anions from pairing. So fast a quench leaves more disorder than a real glass has, and the composition may really crystallise or unmix.", "cell": "Number 6 of 6. One cell's values scatter about the glass's.", "atoms_in_the_cell": {"Hf": 6, "O": 68, "Ta": 20, "Y": 4}, "structure": {"method": "A learned potential's quench, last relaxed in r²SCAN+rVV10 by our DFT code.", "cubic_cell_side_angstrom": 10.904, "positions_angstrom": {"Hf": [[6.55, 7.73, 9.79], [7.01, 1.05, 2.17], [7.3, 3.97, 10.23], [1.69, 2.36, 5.55], [6.88, 0.65, 9.81], [5.0, 0.06, 5.61]], "O": [[5.73, 2.78, 2.17], [9.2, 3.55, 9.83], [10.29, 9.11, 3.88], [4.38, 7.53, 10.27], [4.25, 6.39, 5.21], [9.04, 0.86, 2.31], [3.69, 1.96, 8.91], [4.14, 9.08, 5.16], [0.15, 3.45, 6.31], [8.74, 10.63, 5.26], [8.33, 8.31, 10.72], [8.78, 6.96, 2.8], [1.08, 6.19, 5.56], [9.61, 4.85, 4.01], [6.69, 6.81, 5.47], [1.3, 8.85, 5.81], [6.01, 9.65, 9.76], [1.9, 6.71, 9.0], [3.35, 1.1, 4.82], [2.03, 2.98, 3.59], [3.18, 10.76, 10.47], [0.61, 5.58, 2.51], [0.45, 10.75, 10.81], [9.8, 5.96, 0.42], [8.81, 10.86, 10.19], [2.75, 9.67, 1.77], [3.45, 4.35, 1.81], [1.35, 2.26, 0.85], [4.04, 4.81, 8.74], [7.7, 4.48, 1.44], [7.32, 9.85, 2.67], [6.45, 9.46, 6.03], [8.72, 2.92, 7.2], [7.79, 8.32, 8.2], [4.57, 3.84, 4.22], [5.93, 0.26, 0.77], [0.21, 2.12, 8.98], [5.64, 0.92, 3.81], [4.37, 10.38, 7.56], [0.48, 0.57, 5.25], [5.34, 1.76, 6.59], [0.71, 8.01, 0.19], [5.69, 5.07, 0.03], [9.76, 9.26, 1.37], [9.35, 8.06, 6.46], [7.65, 2.06, 0.34], [7.29, 3.84, 4.74], [10.22, 7.81, 9.09], [10.5, 5.42, 8.6], [9.99, 10.27, 7.77], [3.39, 7.61, 7.11], [5.56, 7.19, 8.01], [6.32, 7.85, 1.05], [1.91, 0.93, 7.14], [10.36, 3.49, 1.73], [3.08, 3.3, 6.59], [7.73, 5.89, 9.15], [7.44, 0.24, 7.9], [6.25, 2.66, 9.13], [9.07, 5.49, 6.47], [1.66, 9.75, 8.42], [2.32, 7.53, 3.48], [1.39, 4.89, 0.08], [5.92, 5.8, 3.06], [9.53, 2.07, 4.45], [0.73, 0.12, 2.58], [5.72, 4.51, 6.78], [3.52, 1.34, 1.86]], "Ta": [[5.84, 5.08, 5.0], [3.74, 6.61, 8.76], [9.0, 6.72, 7.92], [10.03, 9.36, 10.36], [4.64, 3.14, 7.67], [1.47, 4.06, 1.84], [9.05, 3.56, 5.36], [9.37, 5.09, 2.04], [8.24, 9.82, 6.9], [3.08, 0.22, 8.59], [2.45, 7.34, 5.28], [0.73, 10.26, 6.86], [1.98, 0.44, 1.09], [10.25, 3.46, 8.18], [4.08, 2.19, 3.41], [0.47, 6.35, 10.19], [5.35, 4.61, 1.79], [8.01, 8.4, 1.78], [10.04, 0.13, 3.82], [5.28, 7.87, 6.2]], "Y": [[10.03, 6.91, 4.8], [0.94, 8.63, 2.31], [4.64, 9.38, 0.72], [10.0, 1.81, 0.19]]}}, "density": {"method": "The volume that VASP's r²SCAN+rVV10 gave after the learned potential's quench.", "known_error": "It was 4% from the measured density (root mean square) in 45 oxide glasses and dense films.", "g_per_cm3": 7.86}, "thermal_conductivity": {"method": "Calculated by the harmonic theory of Allen and Feldman, in r²SCAN+rVV10 without spin, by our plane-wave PAW DFT code. That relaxed the cell's atoms again at its volume, to 0.003 eV/Å, and found its force constants by perturbation theory, at 500 eV and Γ. They were interpolated to 4×4×4 wavevectors, with the long-ranged forces of the Born charges. A mode's diffusivity sums its couplings to the others by the heat flux, and we gave that sum's delta function a Gaussian's standard deviation of 1.1 meV, which is four spacings of the lower half of the modes. The modes have Bose–Einstein statistics, and the structure is frozen at every temperature. Anharmonicity, the long free paths of sound waves, any electrons' heat and a film's interfaces are left out.", "known_error": "It usually reads low, and it failed its check on films. For about 55 bulk oxide glasses at room temperature, it gave a median 0.8 of the measured value, and 0.65 to 1.1 for eight in ten. About a quarter of those were measured as diffusivities, which we multiplied by our own heat capacities. For 19 oxide and nitride films the median was 0.8 too, but that range was 0.5 to 1.6, and it predicted the changes between one laboratory's films no better than assuming none. In–Zn and In–Ga–Zn oxides read 0.45 to 0.75, and no oxide of Hf or Zr could be checked. Other temperatures are nearly unchecked, and the cold values can be much lower still, as Si₃N₄'s was at 100 K.", "at_300_k_w_per_m_k": 0.698, "along_x_y_and_z_at_300_k_w_per_m_k": [0.729, 0.687, 0.679], "by_temperature_w_per_m_k": {"100 K": 0.358, "150 K": 0.487, "200 K": 0.581, "250 K": 0.649, "300 K": 0.698, "400 K": 0.761, "500 K": 0.796, "600 K": 0.818}}, "dielectric_response": {"method": "Perturbation theory in r²SCAN+rVV10 by our DFT code, on a shifted 2×2×2 mesh, with the ions' part from the harmonic modes at Γ. One soft mode can dominate that part in a cell.", "known_error": "These weren't themselves checked against measurements. In 356 oxide cells both constants were a median 2% above those of a method in VASP, whose static constant erred by about 25% against measured oxides. That one was 1.6 to 1.8 times too high for five of nine films with much La or Zr, and only 0.4 to 0.6 of the four highest measured constants, those of Nb₂O₅, SrTa₂O₆, LaLuO₃ and a bismuth borate.", "electronic_dielectric_constant": 4.32, "static_dielectric_constant": 21.1, "mean_born_charges_e": {"Hf": 5.22, "O": -2.47, "Ta": 6.03, "Y": 3.99}}, "run_times": ["r²SCAN+rVV10 relaxation, perturbation theory with a field and Allen–Feldman sums in our DFT code (98 atoms): 577 s on 16 vCPUs (AMD EPYC)."]}